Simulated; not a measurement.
{"material": "amorphous SiO₂/largely crystalline HfO₂ with an oxide layer of 50% Lu and 50% Mo", "family": "dipole layers between amorphous silica and largely crystalline hafnia", "design": {"dopant": "Lu", "codopant": "Mo", "share": 50}, "added_cations_1e14_per_cm2": {"Lu": 3.63, "Mo": 3.63}, "method": "Learned potentials made this structure. NEP89 quenched the two films, and PET-MAD relaxed them, and then, with every mass set to 25 u, melted the middle of the stack at 5000 K, held it at 3200 K for 4.5 ps, cooled it to 1400 K in 9 ps and then to 100 K, and relaxed it. r²SCAN at 500 eV (PAW, Γ point, dipole correction) then relaxed it for up to 12 steps, towards 0.12 eV/Å. Atoms tagged 0 stayed where the potentials put them, and those tagged 2 moved as one body. The undoped stacks' and crystalline oxides' values were calculated beforehand in the DFT code, with the same PAW files. A threshold shift is the vacuum step of a blank, which is the same stack with a layer of HfO₂, less this stack's.", "check_against_measurements": "This method missed its check: for six elements, differences between mean shifts were 0.32 V off, where 0.25 was allowed and predicting no change gives 0.44. That supports a large change's direction, and not its size. The other quantities are unchecked. No measured shift was compared for Lu. No measured shift was compared for Mo.", "limits": "There is no silicon channel, gate metal or fixed charge, and the layer was put at the interface by hand. The potentials have no explicit long-range electrostatics. PET-MAD's energies favour large dipoles more than r²SCAN's do, so it probably exaggerates differences between layers. The slab's free faces can set its gap. The melt's height is fixed by an assumed volume for each oxide, which the added thickness mostly repeats.", "note": "This is one small glass. Its step scatters from glass to glass by 0.6 to 1.2 V, depending on the layer, so only the mean of many is a prediction. A state's shares are as the DFT code divides it among the atoms, and another division would give other shares.", "zero_of_the_shifts": "The blank only adds HfO₂ to HfO₂, which should shift nothing, yet its vacuum step lies 0.26 ± 0.05 V from that of the stack with no layer, for an unknown cause. So the zero of these shifts is unsure by about that much, and those from the blank were mostly more negative than the measured ones. This layer's mean shift is negative from the blank and positive from the stack with no layer, so the calculation doesn't show which way it moves a threshold.", "threshold_shift_of_all_cells_V": {"mean": -0.122, "standard_error": 0.081, "cells": 127, "mean_from_the_stack_with_no_layer": 0.147}, "r2SCAN": {"vacuum_step_hafnia_less_silica_eV": -1.339, "slab_gap_eV": 2.59, "highest_filled_state_shares": {"Si": 0.0, "O": 0.95, "Hf": 0.05, "Lu": 0.0, "Mo": 0.0}, "lowest_empty_state_shares": {"Si": 0.0, "O": 0.39, "Hf": 0.01, "Lu": 0.02, "Mo": 0.57}, "threshold_shift_V": -0.134, "largest_force_left_eV_per_angstrom": 0.168, "dopants": {"Lu": {"effective_coordination_number": 5.63, "oxygen_bond_angstrom": 2.187, "share_of_its_oxygens_on_Si": 0.33, "share_of_its_oxygens_on_Hf": 0.43}, "Mo": {"effective_coordination_number": 4.09, "oxygen_bond_angstrom": 1.791, "share_of_its_oxygens_on_Si": 0.28, "share_of_its_oxygens_on_Hf": 0.33}}, "Si_O_Si_bridges": 42, "oxygens_on_one_Si": 12, "O_O_bonds": 0}, "structure_from_the_learned_potentials": {"cell_angstrom": [10.5, 10.5, 30.0], "elements": "Si Si O O O O O Si O O Si O O O Si O O O Si O O Si Si O O O O Si O O O O Si O Si O Si O Si O O O O O Si O Si Si Si O O Si Si O O O O O O Si O O O O O Si O Si Si O Si O O O O Hf O Hf Hf Hf O O O O O O Hf Hf Hf O O O Hf Hf Hf O O O O O Hf O O O O Hf Hf O O Hf O Hf O O O Hf Hf O O O Hf Hf O O Hf O Hf Hf O Hf O Hf O O O O O O O O O O O O O O O Lu O O O O Lu O O O O O Mo O Lu Lu Mo O Mo O O O O Mo", "tags": "00011101010000001100100100011011000111101101111110000000010110110001011022212212211211211212211211212222111122221212121212111122212211111111222211111111111111111111111111", "positions_angstrom": [[7.484, 8.54, 6.234], [7.099, 0.85, 6.223], [1.597, 6.34, 5.892], [5.566, 0.338, 12.012], [5.583, 4.238, 12.431], [8.081, 0.367, 11.674], [4.735, 9.194, 8.901], [1.508, 9.218, 11.57], [6.748, 2.186, 5.356], [3.537, 4.911, 15.221], [2.865, 2.581, 6.359], [6.34, 3.605, 7.467], [8.898, 7.745, 6.281], [1.711, 3.65, 5.922], [1.023, 4.974, 6.533], [5.766, 0.5, 7.122], [3.109, 7.405, 14.566], [0.8, 8.464, 16.699], [5.43, 6.338, 5.998], [4.28, 2.982, 5.719], [6.561, 2.506, 10.773], [6.027, 9.98, 8.373], [9.657, 0.68, 8.053], [2.051, 5.428, 13.007], [5.428, 6.012, 7.613], [2.886, 7.628, 7.849], [1.308, 4.886, 8.135], [6.42, 3.733, 13.77], [1.2, 6.216, 10.528], [9.919, 5.189, 6.342], [6.672, 0.268, 9.569], [10.01, 6.146, 12.62], [6.574, 5.019, 8.25], [10.076, 2.051, 8.847], [5.82, 3.424, 5.926], [4.222, 3.808, 10.131], [6.684, 0.918, 11.01], [5.73, 3.745, 15.341], [1.076, 6.378, 12.124], [6.456, 7.503, 5.568], [1.708, 3.088, 10.198], [10.004, 4.426, 9.924], [7.07, 8.876, 7.782], [1.488, 7.87, 12.467], [5.69, 3.868, 10.815], [6.504, 4.913, 9.866], [2.498, 5.865, 14.524], [4.757, 2.395, 15.776], [9.534, 0.29, 10.928], [3.097, 2.569, 7.958], [2.08, 8.963, 5.763], [1.762, 10.338, 6.593], [2.645, 7.499, 6.244], [8.332, 1.097, 7.243], [2.472, 10.2, 8.037], [7.482, 9.965, 5.422], [10.321, 6.966, 8.292], [2.377, 8.87, 10.214], [4.007, 6.961, 5.555], [0.412, 5.659, 9.242], [2.063, 10.399, 12.446], [2.395, 1.121, 5.838], [9.375, 10.287, 9.363], [3.628, 1.342, 10.344], [0.201, 0.15, 6.922], [9.241, 6.435, 7.171], [7.943, 5.784, 7.862], [0.113, 2.887, 10.08], [3.154, 8.936, 8.771], [10.414, 9.557, 11.452], [3.167, 2.654, 9.587], [5.884, 4.93, 5.27], [5.684, 4.14, 22.714], [5.686, 7.64, 22.707], [8.212, 0.646, 22.908], [10.478, 7.566, 20.65], [8.209, 7.644, 22.905], [4.428, 0.64, 24.291], [5.506, 0.84, 20.551], [9.677, 4.142, 24.303], [2.958, 7.637, 22.898], [6.532, 9.451, 21.037], [1.559, 5.892, 21.107], [0.437, 0.653, 22.709], [8.402, 2.14, 17.279], [9.546, 3.909, 18.965], [4.429, 4.138, 24.296], [8.288, 2.35, 19.514], [2.887, 6.017, 19.548], [5.718, 2.392, 24.671], [1.915, 4.108, 19.191], [0.433, 4.14, 22.72], [9.678, 7.643, 24.292], [4.854, 5.172, 16.818], [0.353, 4.072, 20.578], [3.278, 2.386, 24.725], [1.531, 9.39, 20.907], [1.218, 7.393, 19.026], [0.469, 9.395, 24.654], [3.993, 2.849, 17.119], [1.846, 9.391, 23.186], [0.436, 7.639, 22.709], [2.962, 0.643, 22.9], [3.279, 9.388, 24.712], [6.894, 5.988, 20.805], [0.278, 0.584, 20.609], [5.572, 4.283, 20.549], [1.452, 0.83, 18.865], [8.528, 5.898, 24.724], [9.681, 0.644, 24.294], [5.688, 0.65, 22.711], [1.842, 2.39, 23.199], [9.666, 2.389, 20.981], [5.717, 9.391, 24.658], [9.844, 6.106, 17.464], [7.094, 5.892, 23.196], [2.832, 2.26, 19.167], [8.209, 4.143, 22.917], [6.948, 2.271, 13.611], [3.279, 5.893, 24.722], [5.524, 7.546, 20.559], [7.096, 9.395, 23.195], [1.706, 2.28, 20.999], [3.473, 9.376, 16.71], [8.034, 9.417, 19.535], [4.556, 4.976, 18.778], [4.426, 7.637, 24.286], [1.841, 5.887, 23.199], [8.53, 9.394, 24.723], [8.315, 5.549, 18.991], [0.468, 5.895, 24.67], [7.094, 2.394, 23.201], [4.394, 2.629, 20.42], [9.59, 5.717, 20.706], [2.694, 6.236, 17.421], [6.871, 2.36, 21.103], [4.328, 5.854, 21.042], [5.099, 7.041, 16.148], [6.432, 8.132, 18.852], [6.791, 0.774, 18.994], [8.53, 2.393, 24.73], [5.717, 5.892, 24.663], [0.47, 2.39, 24.673], [2.958, 4.139, 22.914], [6.12, 9.141, 15.469], [3.94, 0.37, 19.436], [4.195, 1.849, 14.387], [3.608, 1.1, 12.418], [4.227, 9.775, 13.996], [7.594, 4.886, 13.942], [5.878, 1.204, 16.181], [9.287, 0.554, 19.241], [7.075, 7.697, 16.817], [3.799, 7.888, 19.625], [6.916, 5.681, 17.364], [7.021, 3.942, 19.195], [8.129, 9.605, 17.397], [8.896, 7.615, 19.231], [0.913, 6.795, 17.033], [8.542, 7.308, 15.045], [6.28, 0.312, 14.001], [2.505, 9.384, 18.838], [4.259, 8.637, 15.351], [8.234, 0.454, 15.135], [7.62, 0.71, 16.723], [1.069, 5.992, 15.335], [7.416, 7.396, 12.574], [9.463, 9.339, 21.012], [10.154, 1.804, 11.237], [8.434, 6.464, 13.534]]}, "structure_after_r2SCAN": {"cell_angstrom": [10.5, 10.5, 30.0], "elements": "Si Si O O O O O Si O O Si O O O Si O O O Si O O Si Si O O O O Si O O O O Si O Si O Si O Si O O O O O Si O Si Si Si O O Si Si O O O O O O Si O O O O O Si O Si Si O Si O O O O Hf O Hf Hf Hf O O O O O O Hf Hf Hf O O O Hf Hf Hf O O O O O Hf O O O O Hf Hf O O Hf O Hf O O O Hf Hf O O O Hf Hf O O Hf O Hf Hf O Hf O Hf O O O O O O O O O O O O O O O Lu O O O O Lu O O O O O Mo O Lu Lu Mo O Mo O O O O Mo", "tags": "00011101010000001100100100011011000111101101111110000000010110110001011022212212211211211212211211212222111122221212121212111122212211111111222211111111111111111111111111", "positions_angstrom": [[7.484, 8.54, 6.234], [7.099, 0.85, 6.223], [1.597, 6.34, 5.892], [5.774, 0.443, 11.895], [5.756, 4.098, 12.394], [8.222, 0.321, 11.609], [4.735, 9.194, 8.901], [1.695, 9.139, 11.67], [6.748, 2.186, 5.356], [4.398, 4.96, 14.884], [2.865, 2.581, 6.359], [6.34, 3.605, 7.467], [8.898, 7.745, 6.281], [1.711, 3.65, 5.922], [1.023, 4.974, 6.533], [5.766, 0.5, 7.122], [3.908, 7.427, 14.218], [1.625, 8.327, 16.496], [5.43, 6.338, 5.998], [4.28, 2.982, 5.719], [6.795, 2.548, 10.588], [6.027, 9.98, 8.373], [9.657, 0.68, 8.053], [2.81, 5.494, 12.692], [5.428, 6.012, 7.613], [2.886, 7.628, 7.849], [1.308, 4.886, 8.135], [6.745, 3.635, 13.644], [1.41, 6.167, 10.43], [9.919, 5.189, 6.342], [6.8, 0.258, 9.49], [10.635, 5.516, 12.68], [6.574, 5.019, 8.25], [10.076, 2.051, 8.847], [5.82, 3.424, 5.926], [4.319, 3.685, 10.128], [6.867, 0.977, 10.881], [6.31, 3.539, 15.3], [1.505, 6.2, 12.033], [6.456, 7.503, 5.568], [1.734, 3.145, 10.15], [10.023, 4.472, 9.923], [7.07, 8.876, 7.782], [1.459, 7.735, 12.463], [5.794, 3.82, 10.77], [6.505, 4.962, 9.861], [3.317, 5.882, 14.206], [5.299, 2.202, 15.685], [9.723, 0.321, 10.918], [3.097, 2.569, 7.958], [2.08, 8.963, 5.763], [1.762, 10.338, 6.593], [2.645, 7.499, 6.244], [8.332, 1.097, 7.243], [2.472, 10.2, 8.037], [7.482, 9.965, 5.422], [10.321, 6.966, 8.292], [2.449, 8.824, 10.242], [4.007, 6.961, 5.555], [0.451, 5.682, 9.234], [2.454, 10.097, 12.66], [2.395, 1.121, 5.838], [9.52, 10.262, 9.379], [3.53, 1.282, 10.403], [0.201, 0.15, 6.922], [9.241, 6.435, 7.171], [7.943, 5.784, 7.862], [0.142, 2.935, 10.048], [3.154, 8.936, 8.771], [10.674, 9.715, 11.542], [3.179, 2.604, 9.6], [5.884, 4.93, 5.27], [6.5, 3.994, 22.466], [6.502, 7.495, 22.459], [9.028, 0.501, 22.66], [11.296, 7.442, 20.399], [9.025, 7.499, 22.657], [5.243, 0.494, 24.043], [6.316, 0.701, 20.314], [10.493, 3.997, 24.055], [3.773, 7.491, 22.65], [7.366, 9.31, 20.783], [2.369, 5.755, 20.87], [1.253, 0.507, 22.462], [9.066, 2.061, 17.013], [10.356, 3.768, 18.714], [5.245, 3.992, 24.048], [9.088, 2.221, 19.249], [3.709, 5.852, 19.328], [6.533, 2.246, 24.423], [2.721, 3.961, 18.987], [1.249, 3.995, 22.472], [10.494, 7.498, 24.044], [5.616, 5.158, 16.596], [1.155, 3.929, 20.334], [4.094, 2.24, 24.478], [2.326, 9.225, 20.674], [2.055, 7.226, 18.786], [1.285, 9.249, 24.406], [4.575, 2.531, 17.071], [2.662, 9.245, 22.939], [1.251, 7.493, 22.461], [3.777, 0.498, 22.652], [4.095, 9.242, 24.464], [7.718, 5.858, 20.549], [1.065, 0.45, 20.364], [6.393, 4.131, 20.296], [2.241, 0.661, 18.652], [9.344, 5.753, 24.476], [10.497, 0.498, 24.046], [6.504, 0.505, 22.464], [2.658, 2.245, 22.952], [10.459, 2.245, 20.725], [6.533, 9.246, 24.41], [10.694, 5.93, 17.216], [7.91, 5.747, 22.948], [3.63, 2.09, 18.951], [9.025, 3.998, 22.669], [7.376, 2.229, 13.383], [4.095, 5.747, 24.474], [6.353, 7.408, 20.311], [7.912, 9.249, 22.947], [2.489, 2.137, 20.786], [4.282, 9.269, 16.566], [8.846, 9.293, 19.254], [5.377, 4.804, 18.535], [5.242, 7.492, 24.038], [2.657, 5.742, 22.951], [9.346, 9.248, 24.475], [9.138, 5.424, 18.729], [1.284, 5.749, 24.422], [7.909, 2.248, 22.954], [5.215, 2.484, 20.176], [10.402, 5.593, 20.434], [3.524, 6.037, 17.189], [7.688, 2.222, 20.848], [5.155, 5.7, 20.803], [5.827, 7.026, 15.999], [7.256, 7.997, 18.602], [7.552, 0.654, 18.719], [9.346, 2.247, 24.482], [6.533, 5.746, 24.415], [1.285, 2.244, 24.425], [3.774, 3.994, 22.666], [6.898, 8.962, 15.048], [4.72, 0.191, 19.289], [4.505, 1.922, 14.35], [3.84, 1.014, 12.51], [4.88, 9.876, 13.926], [7.854, 4.86, 13.712], [6.469, 1.008, 15.909], [10.08, 0.431, 18.97], [7.847, 7.615, 16.542], [4.628, 7.724, 19.375], [7.698, 5.593, 17.087], [7.843, 3.832, 18.94], [8.844, 9.541, 17.092], [9.74, 7.508, 18.937], [1.747, 6.651, 16.795], [9.272, 7.073, 14.833], [6.998, 0.183, 13.658], [3.298, 9.222, 18.63], [5.009, 8.601, 15.142], [8.886, 0.458, 14.854], [8.267, 0.644, 16.456], [1.926, 5.938, 15.074], [8.365, 7.274, 12.265], [10.261, 9.21, 20.747], [10.215, 1.87, 11.231], [9.054, 6.195, 13.358]]}, "run_times": ["melt and quench of 2 cells with the learned potential PET-MAD, 64 runs (170 atoms): 2,502 to 6,261 s each on 4 vCPUs (AMD EPYC, Intel Xeon).", "r²SCAN relaxation, 128 runs (170 atoms): 121 to 1,230 s each on 16 vCPUs (AMD EPYC, Intel Xeon).", "HSE06 single point, 4 runs (170 atoms): 420 to 879 s each on 16 vCPUs (AMD EPYC)."]}